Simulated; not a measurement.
{"formula": "Hg3SiTe2F6", "space_group": "C2/m", "property": "orbital make-up of the electronic states", "method": {"name": "r²SCAN+rVV10, with Löwdin's projections of the states", "program": "our DFT code", "known_error": "In our tests on 61 crystals, our DFT code and VASP agreed within 0.05 eV on a centre and 1 point on a share nine times in ten, but another choice of orbitals often changes a share by 10 to 60% of itself, and typically moves a centre by 0.1 eV, or by 0.3 for an early metal's d and 0.7 for a metal's p."}, "notes": ["Our DFT code projects the states on free atoms' orbitals, made orthogonal by Löwdin's method, and our own script averages over energy, so counts and shares are approximate.", "A shell's centre is the mean energy of the middle 80% of its filled states, over all its element's atoms, and its marks are the means around their 10% and 90% points. Its count includes its share of the bonds, so a formally empty shell has one too.", "What a shell has below the lowest energy that is counted, as in the 2s bands of N, O and F, is left out, so its count can be short.", "Energies are from the valence-band top, and states are counted down to −12 eV, or −17 for Hg 5d and Te 5s. A shell may have gaps between its marks, so its centre is a mean and needn't be a level. Weight in a distant band can pull a mark far out, and the centre too.", "The shares of the highest filled and the lowest empty state are means over any states that are degenerate with them. Those within 0.3 eV can differ, since a flatter band nearby can outweigh that state.", "These states are calculated without spin–orbit coupling, which would split Hg 5d and Te 5p.", "The remaining notes are on the crystal's structure and ground state.", "The gap of a halide in r²SCAN+rVV10 is typically 25 to 35% too narrow, by our tests."], "caution": "Some of these results are doubtful; see the notes after them.", "values": {"filled_shells": {"Hg 5d": {"electrons_per_atom": 9.9, "centre_eV": -5.63, "lower_mark_eV": -6.4, "upper_mark_eV": -4.7}, "Si 3p": {"electrons_per_atom": 0.6, "centre_eV": -5.21, "lower_mark_eV": -5.9, "upper_mark_eV": -3.7}, "Te 5s": {"electrons_per_atom": 1.9, "centre_eV": -10.42, "lower_mark_eV": -11.4, "upper_mark_eV": -5.0}, "Te 5p": {"electrons_per_atom": 4.4, "centre_eV": -1.72, "lower_mark_eV": -5.7, "upper_mark_eV": -0.3}, "F 2p": {"electrons_per_atom": 5.7, "centre_eV": -3.2, "lower_mark_eV": -5.8, "upper_mark_eV": -1.5}}, "shares_within_0.3_eV_of_the_valence_band_top_percent": {"Te 5p": 83, "F 2p": 4, "Hg 5d": 3, "Te 5s": 1, "the rest": 9}, "shares_within_0.3_eV_of_the_conduction_band_bottom_percent": {"Te 5p": 39, "Te 5s": 6, "Hg 5d": 3, "F 2p": 2, "Si 3p": 1, "the rest": 48}, "shares_of_the_highest_filled_state_percent": {"Te 5p": 90, "F 2p": 3, "Hg 5d": 2, "the rest": 5}, "shares_of_the_lowest_empty_state_percent": {"Te 5p": 34, "Te 5s": 11, "Hg 5d": 6, "Si 3p": 1, "F 2p": 1, "the rest": 48}}, "structure": {"cell": {"a": 13.143, "b": 7.035, "c": 5.003, "beta": 99.59}, "sites": [["Hg", "2a", 0, 0, 0], ["Hg", "4f", 0.25, 0.25, 0.5], ["Si", "2d", 0, 0.5, 0.5], ["Te", "4i", 0.2041, 0, 0.0985], ["F", "4i", 0.405, 0, 0.6928], ["F", "8j", 0.0643, 0.327, 0.6994]], "relaxed_in": "r²SCAN+rVV10", "starting_structure": "a calculated one from the Alexandria database"}, "ground_state": {"method": "r²SCAN+rVV10", "program": "our DFT code", "energy_above_hull_meV_per_atom": 0, "magnetic_order": "none"}, "notes_on_the_results": {"notes": ["The rest of the states lies in shells that aren't named, such as most elements' outer s, or in no orbital, as between the atoms. At the conduction-band bottom it is so large that the named shells are a poor description. Most metals' empty p shells aren't projected on, so their neighbours' counts and shares take in part of that weight."]}, "run_times": {"this_property": ["Our DFT code, r²SCAN+rVV10 single point with density of states (12 atoms, 80 k-points, 891-point k-mesh for the density of states): 25 s on 16 vCPUs (Intel Xeon)."]}}